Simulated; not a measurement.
{"formula": "ZrMnAs", "space_group": "I4/mmm", "property": "magnetic ground state among collinear orders", "method": {"name": "r²SCAN", "program": "dft", "known_error": "On metals of V to Ni other than oxides and halides in our tests, it told rightly whether a magnet has a net moment or is an antiferromagnet in 82 of 96, made strong magnets' net moments 14% too large on average, and gave moments to 13 of 22 that have no magnetic order. Its competing phases and elements may have used any of our builds. Put on one zero, their energies agreed within 0.13 meV per atom in nine of ten, but about one magnetic run in fifty ended in another state."}, "notes": ["The moments are spins alone, and a site's is that within a sphere whose radius is about 0.4 of its atom's shortest bond.", "Plain r²SCAN's moments in the antiferromagnetic metals that we tested were about right where the measured ones are large, but 1 to 2 μB too high where those are about 2 μB or less. Plain r²SCAN also gives moments, small or large, to many metals that have no magnetic order.", "r²SCAN's large moments on Mn made several metals' volumes over 5% too large in our tests."], "caution": "Some of these results are doubtful; see the notes after them.", "structure": {"cell": {"a": 3.831, "c": 13.902}, "sites": [["Zr", "4e", 0, 0, 0.1704], ["Mn", "4c", 0, 0.5, 0], ["As", "4e", 0, 0, 0.3695]], "relaxed_in": "r²SCAN", "starting_structure": "a calculated one from the Alexandria database"}, "values": {"magnetic_order": "antiferromagnetic", "kind_of_order_is_decided_in_this_method": true, "net_moment_μB_per_formula_unit": 0.0, "site_moments_μB": {"Mn": [3.5, -3.5]}, "list_of_orders": [{"order": "the ground state's order (spins opposed in all of the Mn–Mn pairs at 2.71 Å and none at 6.95 Å)", "energy_meV_per_magnetic_atom": -46}, {"order": "spins opposed in all of the Mn–Mn pairs at 2.71 Å and all at 6.95 Å", "energy_meV_per_magnetic_atom": -27}, {"order": "parallel spins", "energy_meV_per_magnetic_atom": 0}, {"order": "spins opposed in half of the Mn–Mn pairs at 2.71 Å and half at 6.95 Å", "energy_meV_per_magnetic_atom": 29}]}, "ground_state": {"method": "r²SCAN", "program": "dft", "energy_above_hull_meV_per_atom": 30}, "notes_on_the_results": {"notes": ["By their coarse meshes of k-points, the list's energies can be several meV off.", "Another structure of this formula, one built by analogy with a form of ZrNiAs, in space group Pnma, lies 9 meV per atom below the crystal.", "Spins are opposed in all of the Mn–Mn pairs at 2.71 Å and in none at 3.83 Å. The spins form alternating (100) layers, 1.9 Å apart.", "This is the lowest state found from 17 collinear starts. The list's distances and energies, per Mn, are from rougher runs with fewer k-points, on one structure close to the final one. With the two compared states relaxed and with the full k-points, this state lies 38 meV per Mn below parallel spins. The list leaves out further states, from +33 up."]}}